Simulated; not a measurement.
{"formula": "PbHClF2", "space_group": "P2_1/m", "property": "refractive index and optical absorption", "method": {"name": "r²SCAN with spin–orbit coupling, by independent particles, with the shift that would give HSE06's gap without the coupling, and without excitons, local fields or phonons", "program": "dft", "known_error": "In our tests it missed 15 measured gaps of compounds of Tl, Pb or Bi by 0.4 eV on average, mostly too low, and eight refractive indices were 4% too high."}, "notes": ["Each transition is smeared by 0.1 eV, which limits how well an onset is placed.", "In our tests on five halides of Tl or Pb, HSE06's gap with the coupling was 0.4 to 1.0 eV narrower than the measured one.", "The remaining notes are on the crystal's structure and ground state.", "Without spin–orbit coupling, the gap in r²SCAN of a halide of Tl or Pb is typically about 10% too narrow.", "With spin–orbit coupling a gap in r²SCAN is usually too narrow, so it needn't be nearer the real one than the gap without."], "structure": {"cell": {"a": 5.249, "b": 4.203, "c": 7.212, "beta": 102.99}, "sites": [["Pb", "2e", 0.1592, 0.25, 0.25], ["H", "2e", 0.3765, 0.25, 0.8732], ["Cl", "2e", 0.7312, 0.25, 0.4429], ["F", "2e", 0.1158, 0.25, 0.8836], ["F", "2e", 0.5688, 0.25, 0.8779]], "relaxed_in": "r²SCAN", "starting_structure": "a calculated one from the Alexandria database"}, "values": {"refractive_index_at_long_wavelengths": 1.94, "electronic_permittivity": 3.77, "refractive_index_at_589_nm": 1.99, "refractive_index_at_589_nm_by_polarisation": {"along b": 1.93, "nearly perpendicular to the ab plane": 1.98, "at 5° from a": 2.07}, "birefringence_at_long_wavelengths": 0.127, "birefringence_at_589_nm": 0.146, "abbe_number": 25, "onset_of_direct_absorption_at_1_per_μm_eV": 4.79, "onset_above_band_gap_eV": 0.13, "onset_of_direct_absorption_at_10_per_μm_eV": 4.97, "direct_absorption_at_589_nm_per_μm": 0, "efficiency_of_an_ideal_solar_cell_0.5_μm_thick_by_direct_absorption_percent": 0.0}, "ground_state": {"method": "r²SCAN", "program": "dft", "energy_above_hull_meV_per_atom": 0, "magnetic_order": "none"}, "notes_on_the_results": {"notes": ["Every transition is moved up by 0.66 eV, which without the coupling would make the least direct gap 5.21 eV, as in HSE06. The coupling narrows r²SCAN's least direct gap by 0.54 eV, to 4.01 eV, which the shift makes 4.67 eV. It narrows r²SCAN's band gap by 0.54 eV, and the same change turns the 5.21 eV in HSE06 into 4.66 eV.", "Some polarisation reaches 1 per μm at 4.76 eV, and at 4.90 eV all of them do, a spread of 0.14 eV. The first polarisation lies nearly perpendicular to the ab plane and the last along b, 90° apart.", "Up to 12 eV, the mean ε₂, smoothed by 0.1 eV, has peaks of 6.1 at 5.8 eV, 4.1 at 6.9 eV and 6.2 at 8.4 eV.", "Without the coupling, by the same functional and shift, absorption would reach 1 per μm at 5.46 eV, which is 0.25 eV above its band gap of 5.21 eV; the spread between polarisations would be 0.30 eV; the index at 589 nm would be 1.95; the Abbe number would be 30.2; a film's efficiency would be 0.0%."]}, "run_times": {"this_property": ["r²SCAN single point, 2 runs (10 atoms): 3 s (60 k-points) and 11 s (240 k-points) on 4 vCPUs.", "HSE06 single point with band energies (10 atoms, 36 k-points, bands at 8 k-points): 15 s on 16 vCPUs (Intel Xeon).", "r²SCAN+SOC single point with band energies (10 atoms, 60 k-points, with a search for the band edges over many further k-points): 9 s on 16 vCPUs (Intel Xeon).", "r²SCAN+SOC single point with independent-particle optics (10 atoms, 147 k-points, 3,969-point k-mesh for the optics, 138 bands): 10 min on 16 vCPUs (Intel Xeon).", "r²SCAN single point with independent-particle optics (10 atoms, 147 k-points, 3,969-point k-mesh for the optics, 69 bands): 83 s on 16 vCPUs (Intel Xeon).", "r²SCAN single point with independent-particle optics (10 atoms, 120 k-points, 60-point k-mesh for the optics, 69 bands, k·p interpolation between the k-points): 27 s on 4 vCPUs (Intel Xeon).", "Together these used 3.3 vCPU-hours."]}}